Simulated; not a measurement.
{"formula": "InGaSb2", "space_group": "I-42d", "property": "refractive index and optical absorption", "method": {"name": "r²SCAN with spin–orbit coupling, by independent particles, with the shift that would give HSE06's gap without the coupling, and without excitons, local fields or phonons", "program": "dft"}, "notes": ["Optical spectrum by independent particles, in the DFT code with r²SCAN and spin–orbit coupling, on the structure that r²SCAN+rVV10 relaxed, without excitons, local fields or phonons. Each transition is smeared by 0.1 eV, which limits how well an onset is placed.", "The remaining notes are on the crystal's structure and ground state.", "The ground state's two gaps alone don't show whether spin–orbit coupling has inverted the bands.", "With spin–orbit coupling a gap in r²SCAN+rVV10 is usually too narrow, unless the bands are inverted, so it needn't be nearer the real one than the gap without."], "caution": "Some of these results are doubtful; see the notes after them.", "values": {"refractive_index_at_589_nm": null, "onset_of_direct_absorption_at_1_per_μm_eV": null}, "structure": {"cell": {"a": 6.322, "c": 12.562}, "sites": [["In", "4a", 0, 0, 0], ["Ga", "4b", 0, 0, 0.5], ["Sb", "8d", 0.2729, 0.25, 0.125]], "relaxed_in": "r²SCAN+rVV10", "starting_structure": "a calculated one from the Alexandria database"}, "ground_state": {"method": "r²SCAN+rVV10", "program": "dft", "energy_above_hull_meV_per_atom": 5, "magnetic_order": "none"}, "notes_on_the_results": {"notes": ["Since the unshifted direct gap with the coupling is so narrow, none of the figures in these notes is given as a value.", "Every transition is moved up by 0.29 eV, which without the coupling would make the least direct gap 0.57 eV, as in HSE06. The coupling narrows r²SCAN's least direct gap by 0.22 eV, to 0.07 eV, which the shift makes 0.36 eV. It narrows r²SCAN's band gap by 0.22 eV, and the same change turns the 0.57 eV in HSE06 into 0.36 eV.", "Averaged over polarisations, absorption reaches 1 per μm (10⁴ cm⁻¹) at 0.36 eV, which is at the band gap of 0.36 eV, and 10 per μm at 0.36 eV. At 589 nm (2.10 eV) it is 35 per μm.", "Up to 7 eV, the mean ε₂ has peaks of 2.7 at 1.0 eV and 24 at 4.1 eV.", "With the ions held, the mean permittivity is 55.90 in the static limit, for a long-wave index of 7.48 and a birefringence of 0.409. At 589 nm the mean refractive index is 4.24 (4.28 across c and 4.16 along c), with a birefringence of 0.116. That photon's energy lies above the direct gap, so the index there is the real part of a complex one, and can change fast with the wavelength. The mean index doesn't rise from 656 nm to 486, where it is 4.65 and 3.73, so it has no Abbe number.", "Sunlight (AM1.5G) offers 67.5 mA/cm² above the band gap of 0.36 eV, of which a film 500 nm thick on a mirror, with no reflection at its front, absorbs 59.5. With only the radiative loss of a perfect absorber with that gap, the film's efficiency would be 6.6%.", "Without the coupling, by the same functional and shift, absorption would reach 1 per μm at 0.57 eV, which is at its band gap of 0.57 eV; at 589 nm the absorption would be 34 per μm and the index 4.98; the film's efficiency would be 14.9%.", "The shift exceeds the unshifted direct gap with the coupling, so the strength of the absorption near the edge is uncertain. With the coupling the unshifted direct gap is under 0.15 eV. In this sum one k-point at so narrow a gap stands for its whole cell of the mesh, or is missed, so the absorption near the edge and the permittivity can be out several times over.", "The remaining notes are on the crystal's structure and ground state.", "In r²SCAN+rVV10, a gap as narrow as this crystal's is often half the real one, or less."], "on_the_method": {"known_error": "Our tests don't cover a spectrum that fails its checks."}}, "run_times": {"this_property": ["r²SCAN single point, 2 runs (8 atoms): 5 s (36 k-points) and 20 s (147 k-points) on 4 vCPUs.", "r²SCAN single point with band energies, 3 runs (8 atoms, 5×5×5 k-mesh): from 15 s (bands at 3 k-points) to 27 s (bands at 61 k-points) on 4 vCPUs, summing to 64 s.", "HSE06 single point with band energies, 2 runs (8 atoms, 75 k-points): 42 s (bands at 1 k-point) and 49 s (bands at 3 k-points) on 16 vCPUs (AMD EPYC).", "r²SCAN+SOC single point with band energies (8 atoms, 75 k-points, with a search for the band edges): 1.8 min on 16 vCPUs (Intel Xeon).", "r²SCAN+SOC ground state and band symmetries (8 atoms, 4×4×4 k-mesh): 20 s on 16 vCPUs (AMD EPYC).", "r²SCAN+SOC single point with independent-particle optics (8 atoms, 245 k-points, 1,960-point k-mesh for the optics, 90 empty bands): 9.1 min on 16 vCPUs (AMD EPYC).", "r²SCAN single point with independent-particle optics (8 atoms, 245 k-points, 1,960-point k-mesh for the optics, 45 empty bands): 60 s on 16 vCPUs (AMD EPYC).", "r²SCAN single point with independent-particle optics (8 atoms, 147 k-points, 45 empty bands): 4.3 min on 4 vCPUs (AMD EPYC).", "Together these used 4.0 vCPU-hours."]}}